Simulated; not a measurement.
{"fragment": "SiCl3F", "formula": "SiCl3F", "face": "Mo₅Si₃(110)", "about": "Part of a network of reactions for the thermal atomic layer deposition of Mo5Si3 on itself. The slab was cut from the crystal at rev-vdW-DF2's lattice (a = 9.661, c = 4.905 Å), and is 6.8 Å thick, with its lowest 39% of atoms held and Si outermost. In rev-vdW-DF2 it had the lowest surface energy of 18 endings of 3 low-index faces that aren't polar, each in its smallest cell, at chemical potentials midway between those of the film's equilibria with its two neighbouring solids. In rev-vdW-DF2's tests of this slab with Cl, CO and an adatom, a finer k-mesh than the energies' moved an energy of adsorption by up to 0.01 eV (0.7%), a wider cell (where the site was the same) by 0.010 eV (0.5%), and more held layers by 0.11 eV (5.8%), where the percentages are of those energies' mean size.", "method": "Plane-wave PAW DFT. rev-vdW-DF2 made the structures and vibrations, from starts that learned potentials proposed, and r²SCAN+rVV10, optB88-vdW and RPBE are single points on those structures. optB88-vdW is close kin to rev-vdW-DF2, so their agreement shows little, and RPBE has no dispersion, so it binds large fragments too weakly. A star marks what is adsorbed. Each fragment is alone in its cell on a clean face, where a film that grows is crowded and rough. Energies are electronic, with no zero-point energy unless they say so. The slab is Mo30Si24, with its lowest 21 atoms held, in a cell of 1.01 nm² by 25 Å, with a dipole correction. Its k-mesh is 2×2 shifted for structures and 3×3 for energies, which are extrapolated from a Gaussian smearing of 0.2 eV. Each energy had a search for lower electronic states. rev-vdW-DF2's also tested for a magnet, and the other methods have spin only where it found one. Free molecules and solids were relaxed in rev-vdW-DF2 too, in cells and meshes of their own, and each method has one cutoff for them and the slab. Atoms count as bonded within 1.22 times the sum of their covalent radii plus 0.1 Å, and hollows of different stacking aren't told apart. Wavenumbers are with the slab held still, so by the reduced mass the stretch of a bond to one of its atoms is too low, by up to about half where that atom is much the lighter.", "search": "The learned potential PET-MAD relaxed 112 starts, which were made by bringing the free molecule down onto the face, so a form that lies behind a barrier isn't among them. It then tried 96 changes to the lowest. Another learned potential relaxed 144 more starts. DFT relaxed 5 of the proposed structures.", "known_errors": ["Against 9 binding energies of H, O and small molecules on Ru, Rh and Ir, derived from measurements, the mean absolute error was 0.33 eV (29% of the mean size) in rev-vdW-DF2, 0.49 (43%) in r²SCAN+rVV10, 0.33 (29%) in optB88-vdW and 0.29 (25%) in RPBE. In rev-vdW-DF2, all of them were too strong. RPBE's error is mostly that of NH₃ and two alkanes, which it binds too weakly or not at all. In rev-vdW-DF2, 7 differences between them of over 0.2 eV (0.61 on average) were 25% off, and 100% had the right sign. So rev-vdW-DF2 missed our pass mark (0.2 eV and 25%, with differences under 50% off and 85% right in sign). Trends between faces are barely tested. No measured case had a halogen, a precursor or a large ligand, or was on Mo or a compound.", "A random 75 early fragments were searched again, about three times as hard and from another seed. In rev-vdW-DF2 that found a state over 0.1 eV lower (3% of a mean formation energy) in 6 of them, by at most 0.8 eV. The larger ones among them had had about 50 to 65 starts on PET-MAD, where later ones have 112."], "adsorption_energy_eV": {"reaction": "SiCl3F(g) → SiCl3F*", "rev-vdW-DF2": -0.38, "r²SCAN+rVV10": -0.41, "optB88-vdW": -0.49, "RPBE": 0.21, "range": "0.70 eV, 188% of their mean size (0.11 eV without RPBE)", "signs": "differ, but only by RPBE's"}, "formation_energy_eV": {"reaction": "HF(g) + SiH4(g) + 3 HCl(g) → SiCl3F* + 4 H2(g)", "rev-vdW-DF2": -4.02, "r²SCAN+rVV10": -4.27, "optB88-vdW": -4.26, "RPBE": -3.0, "range": "1.27 eV, 33% of their mean size (0.25 eV without RPBE)", "signs": "agree"}, "desorption": {"about": "Whole, by detailed balance with an ideal gas, assuming that every collision sticks with no barrier, on 15 sites a nm². It may react sooner. The adsorbate's atoms vibrate harmonically on a rigid slab, with imaginary modes and those under 50 cm⁻¹ raised to that, which understates the entropy of what is loosely bound.", "°C": [200, 300, 400], "rev-vdW-DF2_zero_point_change_on_adsorbing_eV": 0.02, "free_energy_of_adsorption_at_10_Pa_eV": {"rev-vdW-DF2": [0.83, 1.06, 1.3], "r²SCAN+rVV10": [0.8, 1.04, 1.27], "optB88-vdW": [0.72, 0.95, 1.19]}, "log10_rate_constant_per_s": {"rev-vdW-DF2": [12.6, 13.1, 13.4], "r²SCAN+rVV10": [12.3, 12.9, 13.3], "optB88-vdW": [11.4, 12.2, 12.6], "range": [1.2, 0.9, 0.8]}, "unbound_at_this_structure_or_too_weakly_bound_for_a_rate_in": ["RPBE"]}, "in_rev-vdW-DF2": {"bonded": "no bond to the slab", "bonds_to_the_slab_Å": "none, and the nearest contact is 3.78 Å", "own_bonds_Å": {"F1–Si2": 1.59, "Si2–Cl3": 2.03, "Si2–Cl4": 2.03, "Si2–Cl5": 2.03}, "bader_charge_e": -0.05, "bader_charges_e": {"F1": -0.84, "Si2": 3.0, "Cl3": -0.73, "Cl4": -0.74, "Cl5": -0.74}, "work_function_eV": {"clean": 4.92, "with_it": 5.0}, "largest_move_of_a_slab_atom_Å": 0.01, "wavenumbers_cm-1": "7 11 13 31 33 36 153 153 218 261 261 434 596 598 899", "poses_and_their_eV_above_it_on_the_structures_mesh": [["no bond to the slab", 0.0], ["no bond to the slab", 0.03], ["no bond to the slab", 0.05]], "structure_Å": "F1 0.00 0.00 5.22; Si2 -0.31 -0.13 3.67; Cl3 -2.10 -1.06 3.45; Cl4 1.18 -1.22 2.82; Cl5 -0.38 1.73 2.87"}, "run_times": ["a search for a fragment's poses with the learned potential PET-MAD (59 atoms): 425 s on 16 vCPUs (AMD EPYC).", "relaxations with a learned potential, and not DFT (59 atoms): 26 s on one shared H100.", "rev-vdW-DF2 relaxation of a slab, 6 runs (54 to 59 atoms): 20 to 430 s each on 16 vCPUs (AMD EPYC, Intel Xeon).", "rev-vdW-DF2 single point on a slab, with a search for lower electronic states, 3 runs (54 to 59 atoms): 17 to 136 s each on 16 vCPUs (AMD EPYC, Intel Xeon).", "r²SCAN+rVV10 single point on a slab, with a search for lower electronic states, 2 runs (54 to 59 atoms): 51 to 266 s each on 16 vCPUs (AMD EPYC, Intel Xeon).", "optB88-vdW single point on a slab, with a search for lower electronic states, 2 runs (54 to 59 atoms): 41 to 46 s each on 16 vCPUs (Intel Xeon).", "RPBE single point on a slab, with a search for lower electronic states, 2 runs (54 to 59 atoms): 25 to 41 s each on 16 vCPUs (AMD EPYC, Intel Xeon).", "rev-vdW-DF2 force constants of an adsorbate by finite differences in the DFT code (59 atoms): 709 s on 16 vCPUs (Intel Xeon)."]}